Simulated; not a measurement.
{"formula": "CaIn2Bi5", "space_group": "I4/mmm", "property": "orbital make-up of the electronic states", "method": {"name": "r²SCAN+rVV10, with Löwdin's projections of the states", "program": "our DFT code", "known_error": "In our tests on 61 crystals, our DFT code and VASP agreed within 0.05 eV on a centre and 1 point on a share nine times in ten, but another choice of orbitals often changes a share by 10 to 60% of itself, and typically moves a centre by 0.1 eV, or by 0.3 for an early metal's d and 0.7 for a metal's p."}, "notes": ["Our DFT code projects the states on free atoms' orbitals, made orthogonal by Löwdin's method, and our own script averages over energy, so counts and shares are approximate.", "A shell's centre is the mean energy of the middle 80% of its filled states, over all its element's atoms, and its marks are the means around their 10% and 90% points. Its count includes its share of the bonds, so a formally empty shell has one too.", "Energies are from the Fermi level, and states are counted down to −17 eV. A shell may have gaps between its marks, so its centre is a mean and needn't be a level. Weight in a distant band can pull a mark far out, and the centre too.", "Densities of states are of both spins, and are converged to about 5%, except beside narrow peaks and in dips. Those at the Fermi level are averaged over about 0.1 eV, so beside a steep edge they take in its tail.", "The rest of the states lies in shells that aren't named, such as most elements' outer s, or in no orbital, as between the atoms. Most metals' empty p shells aren't projected on, so their neighbours' counts and shares take in part of that weight.", "The empty d shell of Ca is projected on for the shares, and not for the counts.", "The d shell of Ca is wide enough to take in part of the neighbours' states, so its weight at the Fermi level can be too high.", "These states are calculated without spin–orbit coupling, which would split Bi 6p and In 5p."], "structure": {"cell": {"a": 8.232, "c": 6.964}, "sites": [["Ca", "2a", 0, 0, 0], ["In", "4c", 0, 0.5, 0], ["Bi", "2b", 0, 0, 0.5], ["Bi", "8f", 0.25, 0.25, 0.25]], "relaxed_in": "r²SCAN+rVV10", "starting_structure": "a calculated one from the Alexandria database"}, "values": {"filled_shells": {"In 5s": {"electrons_per_atom": 1.5, "centre_eV": -4.47, "lower_mark_eV": -7.3, "upper_mark_eV": -0.9}, "In 5p": {"electrons_per_atom": 1.7, "centre_eV": null, "lower_mark_eV": null, "upper_mark_eV": -0.7}, "Bi 6s": {"electrons_per_atom": 1.9, "centre_eV": -10.83, "lower_mark_eV": -12.5, "upper_mark_eV": -6.0}, "Bi 6p": {"electrons_per_atom": 3.3, "centre_eV": -2.69, "lower_mark_eV": -6.3, "upper_mark_eV": -0.5}}, "states_at_the_fermi_level_per_eV_per_atom": 0.63, "mean_states_per_eV_per_atom_in_ranges_from_the_fermi_level": {"−1.5 to 0 eV": 0.54, "−0.3 to 0 eV": 0.55, "0 to 0.3 eV": 0.54, "0 to 1.5 eV": 0.51}, "shares_at_the_fermi_level_percent": {"Bi 6p": 68, "In 5p": 11, "Ca 3d": 7, "In 5s": 7, "Bi 6s": 3, "the rest": 4}, "states_at_the_fermi_level_per_eV_per_atom_of_its_element": {"Ca 3d": 0.37, "In 5s": 0.18, "In 5p": 0.28, "Bi 6s": 0.031, "Bi 6p": 0.68}}, "ground_state": {"method": "r²SCAN+rVV10", "program": "our DFT code", "energy_above_hull_meV_per_atom": 119, "magnetic_order": "none"}, "notes_on_the_results": {"notes": ["Part of In 5p lies far down, among the s bands, which pull its lower mark down to −11.7 eV, and can pull its centre too, which comes out at −4.05 eV, so neither is given as a value.", "Within 1.5 eV of the Fermi level the density of states, per eV and atom and averaged over about 0.1 eV, is highest (0.65) at the lower end of that range. Within 1.5 eV of the Fermi level it is lowest (0.31) at the upper end of that range."]}, "run_times": {"this_property": ["Our DFT code, r²SCAN+rVV10 single point with density of states, 2 runs (8 atoms, 7×7×7 k-mesh, 13×13×13 k-mesh for the density of states): 22 to 25 s each on 16 vCPUs (AMD EPYC).", "Of these, the runs added for the analysis of the shells (methods run: r²SCAN+rVV10) used 6.7 vCPU-minutes.", "Of these, the runs added for the analysis of the Fermi level (methods run: r²SCAN+rVV10) used 5.9 vCPU-minutes.", "A calculation may also rest on runs that weren't added for it."]}}